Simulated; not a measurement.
{"material": "amorphous Al₅₇Zn₃₇Si₆ oxide", "family": "silicate glasses and oxynitrides", "design": {"base": "Al", "second": "Si", "second_percent": 6, "third": "Zn", "third_percent": 37, "fourth": null, "fourth_percent": 0, "nitrogen": 0}, "nominal_atomic_percent": {"Al": 24.31, "O": 57.36, "Si": 2.56, "Zn": 15.78}, "method": "One cell of this glass, which learned potentials quenched from the melt and DFT then relaxed. One cell's values scatter about the glass's. Springs kept the hot anions from pairing. So fast a quench leaves more disorder than a real glass has, and the composition may really crystallise or unmix. VASP then calculated the cells in r²SCAN+rVV10 at one k-point, without spin. A cell counts as relaxed if no force is over 0.15 eV/Å. A learned potential proposes how the ions follow a strain or a field, and directions in which it slides are pinned. That can leave one cell's modulus a fifth too high. The moduli are Voigt's averages, an upper bound. Neighbours are counted within 1.32 times the cation's usual distance to its three nearest anions, and their means are over the cations. The mean bond length averages each kind of bond's median. The formation energy is from the elements' crystals and molecules, whose runs had their own cutoff and k-meshes, with no correction. The electrons' responses are plain r²SCAN's. The spectrum is of independent electrons on a finer mesh, with the empty bands raised by HSE06's shift. Tauc's line is fitted where α is 30,000 to 200,000 per cm, and no gap is given where it ends well below the cells' lowest transitions. The index is at 633 nm, from ε∞ in a finite field, with that spectrum's dispersion.", "check_against_measurements": {"summary": "Against measurements on dense films and bulk glasses of oxides and oxynitrides, this method's mean error, and its root-mean-square error in a change, were: density 1% low and 5% (45 cases); Young's modulus 18% low and 21% (29 cases); index 1% high and 3% (34 cases); dielectric constant κ 3% low and 37% (76 cases); Tauc gap 13% low and 23% (31 cases, and 1 with no value). Over amorphous materials of all sorts, they were 1% high and 2% for 50 bond lengths, and 1% high and 13% for 53 coordination numbers. No formation energy or thermal conductivity was compared.", "properties": {"density": {"bar": "met", "least_change_taken_as_resolved": "12%"}, "Young's modulus": {"bar": "missed, with an error in a change of 21% (23% among films), against a bar of 11% and 64% for predicting no change", "least_change_taken_as_resolved": "26%"}, "refractive index": {"bar": "missed, with an error in a change of 4.1% among films, against a bar of 3.5% and 19% for predicting no change", "least_change_taken_as_resolved": "7%"}, "dielectric constant κ": {"bar": "missed, with an error in a change of 37% (45% among films), against a bar of 15% and 90% for predicting no change", "least_change_taken_as_resolved": "45%"}, "Tauc gap": {"bar": "missed, with an error in a change of 23%, against a bar of 9% and 39% for predicting no change", "least_change_taken_as_resolved": "26%"}, "mean bond length": {"bar": "missed, with an error in a change of 2.7% among films, against a bar of 2% and 22% for predicting no change", "least_change_taken_as_resolved": "4%"}, "mean coordination number": {"bar": "missed, with an error in a change of 13% (15% among films), against a bar of 10% and 69% for predicting no change", "least_change_taken_as_resolved": "17%"}}}, "atoms_in_the_cell": {"Al": 24, "O": 56, "Si": 2, "Zn": 16}, "density_g_per_cm3": 3.995, "youngs_modulus_gpa": 139.139, "mean_coordination": 4.452, "mean_bond_length_angstrom": 1.867, "formation_energy_ev_per_atom": -2.669, "static_dielectric_constant": 9.569, "refractive_index": 1.763, "bulk_modulus_gpa": 113.286, "shear_modulus_gpa": 53.709, "electronic_dielectric_constant": 3.044, "hse06_gap_between_levels_at_gamma_ev": 3.841, "failures": [], "structure_from_the_learned_potential": {"cubic_cell_side_angstrom": 10.317, "positions_angstrom": {"Al": [[1.673, 0.517, 5.735], [0.66, 5.366, 1.612], [9.334, 9.22, 4.082], [6.733, 2.67, 5.226], [8.009, 0.351, 1.682], [5.979, 0.949, 7.848], [6.326, 9.069, 5.37], [5.214, 0.831, 3.122], [8.562, 1.974, 9.321], [2.38, 0.459, 1.265], [6.454, 7.74, 0.865], [3.044, 7.583, 1.105], [6.069, 5.096, 3.239], [6.645, 6.877, 8.414], [8.455, 5.224, 0.034], [9.756, 7.271, 8.415], [4.553, 9.16, 9.571], [9.615, 1.576, 4.369], [2.805, 1.075, 8.139], [0.489, 2.856, 7.034], [4.623, 6.042, 6.008], [2.868, 5.562, 3.954], [3.954, 2.872, 5.464], [10.161, 2.44, 1.666]], "O": [[2.404, 9.479, 4.858], [6.54, 6.781, 2.492], [6.647, 10.089, 6.739], [10.156, 10.113, 5.336], [7.939, 3.557, 10.157], [1.217, 5.315, 3.269], [5.028, 3.581, 9.671], [2.844, 6.448, 5.634], [1.556, 6.606, 0.784], [2.238, 0.571, 9.846], [3.009, 3.72, 4.217], [1.725, 10.126, 7.398], [2.983, 3.826, 1.015], [9.008, 0.343, 3.125], [4.735, 8.506, 0.989], [9.172, 0.368, 8.475], [10.185, 8.13, 3.024], [1.777, 2.592, 8.206], [9.962, 8.477, 9.684], [3.787, 1.056, 2.145], [2.445, 5.364, 8.619], [7.899, 8.583, 4.768], [0.651, 7.35, 7.205], [0.215, 4.453, 6.354], [1.258, 1.512, 2.098], [6.124, 8.472, 9.199], [9.545, 5.645, 9.02], [5.231, 2.012, 4.461], [4.442, 0.321, 8.548], [5.498, 4.234, 1.81], [6.955, 4.141, 4.344], [8.151, 7.715, 7.765], [8.202, 1.751, 5.364], [9.663, 2.973, 3.27], [3.201, 7.975, 9.343], [4.169, 5.998, 0.214], [3.168, 7.117, 2.869], [6.533, 1.239, 1.995], [3.179, 1.525, 6.315], [4.808, 6.425, 7.96], [7.052, 5.377, 7.427], [7.057, 6.366, 10.128], [9.115, 1.372, 0.674], [5.754, 7.451, 5.809], [6.129, 2.431, 6.928], [2.049, 9.077, 1.51], [4.724, 5.738, 4.167], [0.704, 2.008, 5.495], [6.912, 1.21, 9.327], [5.431, 9.569, 3.928], [9.307, 2.812, 7.947], [7.677, 9.056, 1.037], [8.963, 6.038, 4.721], [0.372, 3.84, 0.737], [4.411, 4.309, 6.407], [9.257, 5.902, 1.482]], "Si": [[3.574, 6.41, 9.018], [4.43, 4.394, 0.613]], "Zn": [[6.389, 2.559, 0.546], [4.946, 7.744, 3.436], [8.619, 0.286, 6.629], [8.523, 6.748, 3.062], [1.551, 5.657, 6.904], [0.183, 8.047, 1.104], [1.941, 8.314, 6.306], [0.629, 10.019, 9.026], [7.816, 6.824, 5.934], [1.772, 3.781, 9.707], [8.807, 4.62, 7.483], [1.795, 8.484, 3.402], [5.665, 4.043, 7.897], [10.067, 4.547, 4.387], [7.983, 9.356, 9.304], [2.72, 2.729, 2.652]]}}, "structure_relaxed_by_dft": {"cubic_cell_side_angstrom": 10.322, "positions_angstrom": {"Al": [[1.688, 0.513, 5.736], [0.654, 5.365, 1.611], [9.334, 9.228, 4.084], [6.746, 2.684, 5.234], [8.015, 0.345, 1.682], [5.982, 0.95, 7.849], [6.328, 9.072, 5.379], [5.219, 0.838, 3.126], [8.568, 1.969, 9.326], [2.384, 0.461, 1.263], [6.455, 7.74, 0.858], [3.036, 7.583, 1.099], [6.067, 5.11, 3.247], [6.645, 6.878, 8.415], [8.448, 5.223, 0.038], [9.761, 7.272, 8.424], [4.555, 9.164, 9.576], [9.628, 1.577, 4.373], [2.813, 1.072, 8.137], [0.502, 2.858, 7.033], [4.621, 6.055, 6.013], [2.867, 5.574, 3.956], [3.962, 2.877, 5.468], [10.165, 2.437, 1.669]], "O": [[2.407, 9.48, 4.849], [6.538, 6.783, 2.485], [6.659, 10.097, 6.743], [10.161, 10.127, 5.331], [7.94, 3.554, 10.157], [1.22, 5.32, 3.268], [5.029, 3.584, 9.68], [2.84, 6.456, 5.637], [1.551, 6.605, 0.784], [2.244, 0.576, 9.845], [3.019, 3.733, 4.223], [1.725, 10.133, 7.397], [2.984, 3.816, 1.021], [9.003, 0.351, 3.131], [4.734, 8.501, 0.989], [9.175, 0.362, 8.481], [10.182, 8.148, 3.015], [1.802, 2.601, 8.196], [9.96, 8.48, 9.69], [3.786, 1.054, 2.156], [2.443, 5.362, 8.625], [7.896, 8.589, 4.76], [0.66, 7.352, 7.224], [0.203, 4.453, 6.357], [1.253, 1.502, 2.099], [6.125, 8.468, 9.209], [9.545, 5.649, 9.034], [5.246, 2.026, 4.46], [4.449, 0.319, 8.55], [5.498, 4.242, 1.82], [6.962, 4.162, 4.358], [8.155, 7.712, 7.77], [8.218, 1.772, 5.374], [9.674, 2.973, 3.271], [3.203, 7.977, 9.355], [4.164, 5.998, 0.217], [3.167, 7.113, 2.859], [6.536, 1.234, 1.994], [3.196, 1.518, 6.311], [4.809, 6.421, 7.966], [7.06, 5.378, 7.432], [7.055, 6.361, 10.131], [9.116, 1.37, 0.676], [5.757, 7.46, 5.832], [6.13, 2.433, 6.928], [2.052, 9.082, 1.5], [4.725, 5.755, 4.173], [0.718, 2.007, 5.495], [6.916, 1.208, 9.325], [5.432, 9.58, 3.936], [9.339, 2.808, 7.971], [7.675, 9.058, 1.04], [8.988, 6.074, 4.72], [0.378, 3.834, 0.742], [4.415, 4.317, 6.407], [9.252, 5.884, 1.489]], "Si": [[3.573, 6.411, 9.024], [4.428, 4.395, 0.622]], "Zn": [[6.39, 2.554, 0.544], [4.941, 7.765, 3.419], [8.631, 0.291, 6.636], [8.515, 6.765, 3.055], [1.548, 5.65, 6.909], [0.182, 8.057, 1.102], [1.933, 8.302, 6.287], [0.632, 10.017, 9.03], [7.823, 6.819, 5.939], [1.774, 3.776, 9.709], [8.811, 4.609, 7.501], [1.794, 8.487, 3.392], [5.662, 4.046, 7.904], [10.062, 4.557, 4.39], [7.981, 9.354, 9.296], [2.707, 2.728, 2.671]]}}, "run_times": ["melt and quench on the learned potential PET-MAD-S 1.6 (with VASP's single points, to correct its pressure), 6 runs (98 to 101 atoms): 2,015 to 3,957 s each on 16 vCPUs (AMD EPYC, Intel Xeon).", "r²SCAN+rVV10 relaxation in VASP, 6 runs (98 to 101 atoms): 427 to 2,318 s each on 16 vCPUs (AMD EPYC, Intel Xeon).", "r²SCAN response to a field in VASP, 4 runs (98 to 101 atoms): 960 to 1,525 s each on 16 vCPUs (AMD EPYC, Intel Xeon).", "r²SCAN+rVV10 force constants in VASP, 4 runs (98 to 101 atoms): 997 to 1,490 s each on 16 vCPUs (AMD EPYC, Intel Xeon).", "r²SCAN+rVV10 elastic constants in VASP, 6 runs (98 to 101 atoms): 1,353 to 2,378 s each on 16 vCPUs (AMD EPYC, Intel Xeon).", "HSE06 levels in VASP, 4 runs (98 to 101 atoms): 117 to 262 s each on 16 vCPUs (AMD EPYC, Intel Xeon).", "r²SCAN optical spectrum in VASP, 4 runs (98 to 101 atoms): 1,222 to 1,368 s each on 16 vCPUs (AMD EPYC)."]}